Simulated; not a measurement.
{"formula": "BaAl(BO3)F2", "space_group": "P-62c", "property": "point defect", "of": {"defect": "La on Ba's site"}, "method": {"name": "r²SCAN supercell at one k-point, searched from several starting structures in PBEsol, relaxed in VASP, given its energies by single points in our DFT code, corrected for its size, and set against HSE06's band edges", "program": "VASP 6.6.1 for the supercells' structures, with our DFT code for their energies, our DFT code for the band edges and the permittivity, and pydefect 0.10.1 for the correction", "known_error": "Twenty donors' levels were 0.15 eV from measured ones on average, but the seven deeper than 0.1 eV were 0.4 off and the worst 1.4; formation energies were 0.5 eV off for Schottky and Frenkel pairs, nearly all in halides, and a like calculation of neutral oxygen vacancies was 0.8 eV off. All those tests but the oxygen vacancies' had VASP's energies for the supercells, and not our DFT code's. The cells weren't relaxed again in our DFT code, which would usually change the energies only slightly. A capture's relaxation and emission peak are more sensitive to that."}, "notes": ["Charges from +1 to −3 were calculated, in a supercell of 64 atoms whose images lie 9.8 Å apart. There, at one mean-value k-point, away from Γ, VASP relaxed 19 defect structures with PBEsol, and then, with r²SCAN, the best at each charge that the defect held. A relaxation stops, often at its first step in the second functional, once it is predicted to gain under 4 meV more in the first or 8 meV in the second, and that gain is counted. One that runs out of steps may have up to 50 meV left. The size correction (after Kumagai and Oba) uses a static permittivity of 8.7 to 9.3 by axis.", "Where La has a partly filled d or f shell, its levels are less sure, since r²SCAN misplaces such a shell.", "The remaining notes are on the crystal's structure and ground state.", "The gap in r²SCAN is typically 20 to 30% too narrow, by our tests."], "caution": "Some of these results are doubtful; see the notes after them.", "structure": {"cell": {"a": 4.887, "c": 9.372}, "sites": [["Ba", "2a", 0, 0, 0], ["Al", "2c", "1/3", "2/3", 0.25], ["B", "2d", "2/3", "1/3", 0.25], ["O", "6h", 0.3829, 0.0555, 0.25], ["F", "4f", "1/3", "2/3", 0.0538]], "relaxed_in": "r²SCAN", "starting_structure": "a calculated one from the Materials Project"}, "values": {"host_band_gap_eV": 8.3, "stable_charges": [1, -1, -3], "further_charges_may_be_stable": true, "transition_levels": [{"charges": "+1/-1", "above_valence_band_eV": 7.13, "below_conduction_band_eV": 1.17}, {"charges": "-1/-3", "above_valence_band_eV": 7.84, "below_conduction_band_eV": 0.47}], "formation_energy_with_fermi_level_at_valence_band_top_eV": {"+1": -3.99, "0": 3.2, "-1": 10.27, "-2": 18.15, "-3": 25.95}, "formation_energy_with_fermi_level_in_mid_gap_eV": 0.16, "growth_for_these_energies": {"favours_the_defect": "most", "chemical_potentials_from_elements_at_0_K_eV": {"La": -3.7, "Ba": -3.18}, "in_equilibrium_with": ["solid Al₅O₆(BO₃) from the Materials Project", "solid B₆O from the Materials Project", "solid LaF₃ from the Materials Project", "solid LaBO₃ from the Materials Project", "solid LaAl₃(BO₃)₄ (structure by analogy)"]}, "capture_of_a_carrier": {"charge_before": -1, "captures": "hole", "zero_phonon_line_eV": 7.07, "relaxation_energy_eV": 1.7, "mean_phonon_energy_meV": 83, "huang_rhys_factor": null, "classical_barrier_to_nonradiative_capture_eV": 4.26, "emission_peak_if_radiative_eV": 5.38, "emission_width_at_300_K_eV": 0.92}}, "ground_state": {"method": "r²SCAN", "program": "our DFT code", "energy_above_hull_meV_per_atom": 0, "magnetic_order": "none"}, "notes_on_the_results": {"notes": ["Aligned by the mean electrostatic potential, HSE06's valence-band top lies 0.91 eV below r²SCAN's, and its conduction-band bottom 0.21 eV above r²SCAN's, whose gap is 7.18 eV with the supercell's settings. Unless it is said below, a deep level stays put while those edges move, so its depth changes by that edge's shift.", "The formation energies and levels are from single points in our DFT code with r²SCAN, at the same k-point, on the structures that VASP relaxed: the perfect cell's and the defect's at charges of +1, 0, −1, −2 and −3. The elements' energies are our DFT code's too, as the chemical potentials are. The structures, the spins, the orbitals that decide which states count and the relaxation that follows a capture are VASP's. So are r²SCAN's own gap and band edges above, and the energy by which the perfect crystal traps a carrier, which therefore compares only roughly with the energies here.", "The level (+1/−1) takes more than one electron at once, but there the charge 0 lies 0.06 eV higher, so near that a negative U isn't shown. The level (−1/−3) takes more than one electron at once, but there the charge −2 lies 0.04 eV higher, so near that a negative U isn't shown.", "At a charge of +1, it has 6 F at 2.66 Å and 6 O at 2.81 Å, where Ba had 6 F at 2.87 Å and 6 O at 2.93 Å. At a charge of −1, it has 3 F at 2.49 to 2.54 Å, 5 O at 2.53 to 3.07 Å and 1 B at 2.61 Å, where Ba had 6 F at 2.87 Å and 6 O at 2.93 Å (of which 1 O is now 3.63 Å away and 3 F are now 3.23 to 3.65 Å away), and lies 0.7 Å off the site. At a charge of −3, it has 4 F at 2.54 to 2.91 Å, 4 O at 2.65 to 3.14 Å and 2 B at 2.75 Å, where Ba had 6 F at 2.87 Å and 6 O at 2.93 Å (of which 2 O are now 3.47 to 3.56 Å away and 2 F are now 3.72 to 3.75 Å away), and lies 0.9 Å off the site.", "At a charge of −1 the defect can capture a hole from the valence-band top, which frees 7.07 eV. The atoms then move, by 4.8 amu^½ Å in mass-weighted distance, and give 1.70 eV to phonons, so the emission peaks at 5.38 eV. Of that relaxation, 0.50 eV is the correction for the cell's size, mostly for the ions' polarisation beyond it. The motion and its forces are only those within the cell. By the forces that set off that motion, the phonons' mean energy is 83 meV, and so the Huang–Rhys factor is 20. That makes the band 0.88 eV wide at half its height in the cold, and 0.92 eV at 300 K. The two states' parabolas cross 4.3 eV up, which is the classical barrier to capture without light. Any error in HSE06's gap passes into these energies. This capture is at the level (0/−1), 7.07 eV above the valence-band top and 1.23 eV below the conduction-band bottom. That isn't among the levels above, since the state at a charge of 0 misses being stable by 0.06 eV where it comes nearest. In that state, with one unpaired electron and 64% of the atoms' spin on one La, it has 5 F at 2.57 to 3.10 Å, 5 O at 2.69 to 2.96 Å and 1 B at 3.10 Å, where Ba had 6 F at 2.87 Å and 6 O at 2.93 Å (of which 1 O is now 3.30 Å away and 1 F is now 3.27 Å away), and lies 0.4 Å off the site. Stiff modes rule the phonons' mean energy, and far softer ones the atoms' motion, so that Huang–Rhys factor can't be trusted. The hole is taken from its band's edge, though by this method it first traps itself in this crystal, by 1.19 eV, which would lower the zero-phonon line by as much. In our tests in GaN, this method's emission peaks were 0.15 to 0.9 eV too low.", "F₂ and O₂ are taken as no richer than at 1000 K and 1 bar, and all else is at 0 K. With the Fermi level less than 3.99 eV above the valence-band top its energy is below zero, so it would form until it had pushed the Fermi level back.", "By this method, the last electron at a charge of −3 is bound hardly more deeply, if at all, than one that traps itself in the perfect crystal, which gains 1.10 eV with its self-interaction avoided. So it may belong or pass to the host, and that charge may not be stable. This La has its usual valence at a charge of +1, so at −1 and −3 the last electrons may be trapped on the host's atoms beside it. Only the nearest neighbours are listed, so longer bonds may be left out. HSE06 often makes so wide a gap too narrow, by a few tenths of an eV or, in the widest, by over 2 eV, so levels may lie further from one edge or both than is given, and one just inside the true gap may be missed. The edges' error also passes into the formation energies of charged states, and of those with a shallow or localised carrier."]}, "run_times": {"this_property": ["Our DFT code, r²SCAN single point (16 atoms, 75 k-points): 14 s on 4 vCPUs (Intel Xeon).", "Our DFT code, HSE06 single point with band energies (16 atoms, 32 k-points, bands at 2 k-points): 30 s on 16 vCPUs (Intel Xeon).", "Our DFT code, r²SCAN single point with band energies (16 atoms, 108 k-points, bands at 4 k-points): 19 s on 4 vCPUs (Intel Xeon).", "Our DFT code, r²SCAN DFPT Γ-point phonons, permittivity and Born charges with their ground state (16 atoms, 75 k-points, further k-points of its own for the field's response): 27 s on 16 vCPUs (AMD EPYC).", "pydefect, finite-size charge corrections, 21 runs: 1 to 3 s each on 4 vCPUs, summing to 35 s.", "Our DFT code, r²SCAN single point, 6 runs (64 atoms, 1 k-point): from 24 s to 56 s (charged cell) on 4 vCPUs (Intel Xeon), summing to 3.8 min.", "Its runs, timed or not, include those on the perfect crystal, and any on an element, but not those behind its hull of competing phases."]}}